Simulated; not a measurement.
{"formula": "DyAl3Cl12", "space_group": "P3_112", "property": "point defect", "of": {"defect": "interstitial Dy"}, "method": {"name": "r²SCAN+rVV10 supercell at one k-point, searched from several starting structures in PBEsol, corrected for its size, and set against HSE06's band edges, with the 4f electrons of Dy held in the core, as many as Dy³⁺ has", "program": "VASP 6.6.1, with our DFT code for the band edges and the permittivity, and pydefect 0.10.1 for the correction", "known_error": "This sort of defect wasn't checked systematically, but donors' levels deeper than 0.1 eV were 0.4 eV from measured ones on average, and anion vacancies' 0.6 eV; any level at which the 4f shell of Dy gains or loses an electron is missing, and so is any charge that needs one; formation energies were 0.5 eV off for Schottky and Frenkel pairs, nearly all in halides, and a like calculation of neutral oxygen vacancies was 0.8 eV off."}, "notes": ["Each charge's spin was chosen at a k-point that splits degenerate levels, and in PBEsol unless another came close there, so a higher one may be the true one. Only its likeliest places were calculated, so a lower one may have been missed. Only the nearest neighbours are listed, so longer bonds may be left out.", "The remaining notes are on the crystal's structure and ground state.", "Dy is calculated as trivalent, with its 4f electrons held in the core, so their moment and levels are left out. Its PAW file is pslibrary's, regenerated with an added f projector that was set by agreement with VASP.", "The gap in r²SCAN+rVV10 is usually too narrow, but the 4f levels that are left out, above all Pr's and Tb's, can really lie inside a wide gap, and make the real one narrower still."], "caution": "Some of these results are doubtful; see the notes after them.", "values": {"stable_charges": null, "transition_levels": null, "formation_energy_with_fermi_level_at_valence_band_top_eV": null, "formation_energy_with_fermi_level_in_mid_gap_eV": null}, "structure": {"cell": {"a": 10.331, "c": 15.305}, "sites": [["Dy", "3a", 0.1689, 0.8311, "1/3"], ["Al", "3b", 0.9286, 0.0714, "5/6"], ["Al", "6c", 0.0305, 0.4434, 0.2653], ["Cl", "6c", 0.0092, 0.1754, 0.5147], ["Cl", "6c", 0.0208, 0.4775, 0.6087], ["Cl", "6c", 0.1589, 0.3401, 0.2846], ["Cl", "6c", 0.1616, 0.5028, 0.8041], ["Cl", "6c", 0.2796, 0.1297, 0.3849], ["Cl", "6c", 0.5007, 0.1808, 0.8753]], "relaxed_in": "r²SCAN+rVV10", "starting_structure": "a measured one from the Crystallography Open Database"}, "ground_state": {"method": "r²SCAN+rVV10", "program": "our DFT code", "energy_above_hull_meV_per_atom": 39, "magnetic_order_without_4f_moments": "none"}, "notes_on_the_results": {"notes": ["Charges from +3 to −1 were calculated, in a supercell of 48 atoms whose images lie 10.3 Å apart. There, at one mean-value k-point, away from Γ, VASP relaxed twelve defect structures with PBEsol, and then, with r²SCAN+rVV10, the best at each charge that the defect held. A relaxation stops, often at its first step in the second functional, once it is predicted to gain under 4 meV more in the first or 8 meV in the second, and that gain is counted. One that runs out of steps may have up to 50 meV left. The size correction (after Kumagai and Oba) uses a static permittivity taken as 3.9. In our DFT code's perturbation theory with r²SCAN a polar vibration is too near zero in frequency to fix the permittivity, and that vibration is taken as real and very soft.", "The band edges are HSE06's, by our DFT code, 5.7 eV apart. Aligned by the mean electrostatic potential, HSE06's valence-band top lies 0.61 eV below r²SCAN+rVV10's, and its conduction-band bottom 0.33 eV above r²SCAN+rVV10's, whose gap is 4.76 eV with the supercell's settings. The 4f electrons of Dy are held in the core, so any band edge, level or trapping that they would bring is left out. Unless it is said below, a deep level stays put while those edges move, so its depth changes by that edge's shift.", "The defect's levels aren't settled, since at a charge of +3, +1, 0 and −1 the whole cell rearranged. Started from the same rearrangement, the perfect supercell gains nothing that matters in PBEsol, so the rearrangement is the defect's own, and reaches too far for this cell.", "The study goes on without counting those runs of the defect, so none of the numbers below is settled. That leaves no calculated state at a charge of 0 and −1, though one there may be stable. It may lie far lower, so any formation energy below may be far too high, and any charge beyond those that were calculated is a guess. As the Fermi level rises through the gap, the defect's charge goes from +3 to +2, then +1, then 0. (+3/+2) lies 2.73 eV above the valence-band top and 2.97 eV below the conduction-band bottom. (+2/+1) lies 4.05 eV above the valence-band top and 1.66 eV below the conduction-band bottom. (+1/0) isn't settled: at a charge of 0, a state that holds its electron may be missing. It isn't known whether the defect can turn negative.", "At a charge of +3, it has 6 Cl at 2.65 to 2.86 Å, and 2 Cl atoms have moved 0.9 to 1.2 Å towards it. At a charge of +2, with one unpaired electron and 83% of the atoms' spin on one Dy, it has 6 Cl at 2.76 to 2.91 Å, and one Cl atom has moved 1.1 Å towards it. At a charge of +1, with two unpaired electrons and 92% of the atoms' spin on two Dy, it has 5 Cl at 2.73 to 2.82 Å, and one Cl atom has moved 0.8 Å away from it.", "Formation energy, not settled: 2.91 eV with the Fermi level in mid-gap (−5.52 eV at the valence-band top and 6.71 eV or less at the conduction-band bottom), under the conditions of growth that favour the defect most, with a chemical potential, counted from the element at 0 K, of −3.45 eV for Dy, in equilibrium with elemental Al, solid AlCl₃ from the Materials Project and solid DyCl₃ from the Materials Project. Under the conditions that favour it least, it costs 3.82 eV more. Where the energy is below zero, the defect would form until it had moved the Fermi level. The competing phases have Dy only as trivalent, so a real phase with another valence could raise the defect's least cost. These energies put the crystal 39 meV per atom above its competing phases of other formulas, so it is taken as level with them, which narrows the chemical potentials' range or fixes them.", "At a charge of +3 the defect can capture an electron from the conduction-band bottom, which frees 2.97 eV. Its luminescence isn't settled, since its levels aren't, so these numbers are only for information. The atoms then move, by 4.4 amu^½ Å in mass-weighted distance, and give 0.50 eV to phonons, so the emission peaks at 2.47 eV. Of that relaxation, 0.17 eV is the correction for the cell's size, mostly for the ions' polarisation beyond it. The motion and its forces are only those within the cell. By the forces that set off that motion, the phonons' mean energy is 35 meV, and so the Huang–Rhys factor is 14. That makes the band 0.31 eV wide at half its height in the cold, and 0.41 eV at 300 K. The two states' parabolas cross 3.0 eV up, which is the classical barrier to capture without light. Any error in HSE06's gap passes into these energies.", "At a charge of +3, +1, 0 and −1 at least one starting structure didn't settle, or rearranged the whole cell, and is left out. The spin isn't settled, since with no unpaired electrons the charge of +1 lies only about 0.11 eV higher than with two.", "These further numbers aren't settled. States at a charge of +3, +1, 0 and −1 aren't counted, since the whole cell rearranged. If they are counted, then by r²SCAN+rVV10's own states, at +3, +2, +1, 0 and −1, (+3/+1) lies 2.43 eV below the conduction-band bottom, (+1/0) lies 1.69 eV below the conduction-band bottom and (0/−1) lies 1.49 eV below the conduction-band bottom. The formation energy in mid-gap is then 2.14 eV, under the conditions of growth that favour the defect most.", "The remaining notes are on the crystal's structure and ground state.", "Its volume ends 5% smaller than in the measured structure from which it began. The calculation leaves out thermal and zero-point expansion."]}, "run_times": {"this_property": ["Our DFT code, r²SCAN single point (48 atoms, 12 k-points): 48 s on 4 vCPUs (AMD EPYC).", "Our DFT code, r²SCAN single point (48 atoms, 48 k-points): 26 s on 16 vCPUs (AMD EPYC).", "Our DFT code, r²SCAN single point with band energies, 3 runs (48 atoms): from 18 s (12 k-points, bands at 3 k-points) to 33 s (12 k-points, bands at 18 k-points) on 16 vCPUs (AMD EPYC), summing to 70 s.", "Our DFT code, HSE06 single point (48 atoms, 3 k-points): 2.0 min on 32 vCPUs (AMD EPYC).", "Our DFT code, r²SCAN DFPT Γ-point phonons, permittivity and Born charges with their ground state (48 atoms, 12 k-points): 90 min on 16 vCPUs (AMD EPYC).", "pydefect, finite-size charge corrections, 22 runs: 2 to 3 s each on 4 vCPUs (AMD EPYC), summing to 46 s.", "Its runs, timed or not, include those on the perfect crystal, and any on an element, but not those behind its hull of competing phases."]}}